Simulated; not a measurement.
{"formula": "Ba5OS4", "space_group": "I4", "property": "electric field gradients and quadrupole couplings", "method": {"name": "r²SCAN+rVV10", "program": "dft", "known_error": "In our tests on 74 crystals, 83 quadrupole couplings of various elements lay typically 10% from the measured ones, and within 25% four times in five, though small ones can be far off."}, "notes": ["The gradients are for atoms at rest. Vzz is the tensor's principal value of largest size. A coupling is the size of eQVzz/h, for the isotope's tabulated quadrupole moment Q (Stone, IAEA, INDC(NDS)-0833, 2021). A site's number counts its element's sites in the structure's order.", "The remaining notes are on the crystal's structure and ground state.", "The gap in r²SCAN+rVV10 is typically 20 to 30% too narrow, by our tests."], "values": {"sites": {"Ba1": {"Vzz_1e21_V_per_m2": 8.27, "asymmetry": 0.0, "isotope": "137Ba", "quadrupole_coupling_size_MHz": 47.2, "highest_NQR_line_MHz": 23.6}, "Ba2": {"Vzz_1e21_V_per_m2": 3.31, "asymmetry": 0.17, "isotope": "137Ba", "quadrupole_coupling_size_MHz": 18.9, "highest_NQR_line_MHz": 9.49}, "O": {"Vzz_1e21_V_per_m2": -0.44, "asymmetry": 0.0, "Vzz_axis": "along c (towards a neighbouring Ba)", "isotope": "17O", "quadrupole_coupling_size_MHz": 0.27, "highest_NQR_line_MHz": 0.081}, "S": {"Vzz_1e21_V_per_m2": -1.15, "asymmetry": 0.33, "isotope": "33S", "quadrupole_coupling_size_MHz": 1.94, "highest_NQR_line_MHz": 0.986}}}, "structure": {"cell": {"a": 9.801, "c": 6.342}, "sites": [["Ba", "2a", 0, 0, 0], ["Ba", "8c", 0.0901, 0.2789, 0.4544], ["O", "2a", 0, 0, 0.4013], ["S", "8c", 0.0945, 0.3002, 0.9507]], "relaxed_in": "r²SCAN+rVV10", "starting_structure": "a calculated one from the Alexandria database"}, "ground_state": {"method": "r²SCAN+rVV10", "program": "dft", "energy_above_hull_meV_per_atom": 62, "magnetic_order": "none"}, "notes_on_the_results": {"notes": ["By Löwdin's projections, O's p orbital along the axis of Vzz holds 1.67 electrons, and the two across it 1.66 each on average. These counts move charge from anions to cations, so they compare only between sites with like neighbours, and to about 0.03 electron. In our tests an imbalance of under 0.2 electron followed the gradient poorly."]}, "run_times": {"this_property": ["r²SCAN+rVV10 single point with electric field gradients (10 atoms, 160 k-points): 31 s on 4 vCPUs (AMD EPYC).", "r²SCAN+rVV10 single point (10 atoms, 160 k-points): 37 s on 4 vCPUs (AMD EPYC).", "Together these used 4.5 vCPU-minutes."]}}